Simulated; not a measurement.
{"subject": "A step of wet etching: the Si–O bond of Si(OSiH₃)₂(O⁻)–OSiH₃, attacked in water by water, with 3 further water molecules", "context": "The cluster is a free molecule that stands for one site of SiO₂ in an alkali, with no lattice to hold it. The etchant is met in rinses and every aqueous bath. Clusters and etchants are crossed systematically, so this needn't be a workable etch, and one step's rate isn't a film's etch rate.", "cluster_smiles": "[O-][Si:1](O[SiH3])(O[SiH3])[O:2][SiH3]", "etchant_smiles": "[OH2:3]", "numbered_atoms": "1 is the centre, 2 leaves it, and 3 or an atom like it attacks. Protons on N, O, S and halogens are free to move, so the names are of the starting forms.", "total_charge": -1, "method": {"search": "A learned potential (OrbMol-v2), with a correction for the solvent that we fitted to DFT, searched at random for the complexes, intermediates and saddles, with protons passing directly or by way of the other molecules. It kept only paths on which the named etchant breaks the named bond, though a water may bind the centre too, and which leave the cluster's other bonds whole. So an attack by another of the molecules, on another bond or on a capping group may be faster. Most of that search ran on a quicker network that we taught to copy the potential, which then refined the lowest. All structures are closed shells, so no path by way of radicals, or of the solid's own electrons and holes, was searched.", "structures_and_vibrations": "B3LYP-D4 in PySCF, in a C-PCM continuum of water with SMD's radii (but at least 2 Å for metals), then converged the lowest candidates, followed each saddle downhill to both its ends by relaxations in short steps, and gave the vibrations, by differences of its forces. Its basis is def2-SVP on H to F, and def2-TZVP on heavier atoms without the main groups' f functions, with diffuse functions on N, chalcogens and halogens. Every structure, vibration and energy here is from DFT or beyond. ", "energies": "Final energies are single points by PySCF, in the def2-TZVPD basis with density fitting, in SMD's continuum of water at 25 °C, with SMD18's radii for Br and I and at least 2 Å for each metal. Elements past Kr have def2's scalar-relativistic core potentials, and there is no other relativity, no spin–orbit coupling and no counterpoise correction. The second continuum is C-PCM, with 1.2 times the van der Waals radii (1.32 Å for H, and at least 2.4 Å for metals) and no surface tensions. The values in a vacuum are on the same structures. There most ions with two or more negative charges don't bind their last electrons, which only the basis holds in. CCSD(T) is a composite estimate of its basis limit in a vacuum, with ωB97M-V's solvation energy added: Hartree–Fock in quadruple zeta, MP2's correlation extrapolated from triple and quadruple zeta (both by PySCF), and Psi4's DLPNO-CCSD(T) less its local MP2 in triple zeta, with its normal cut-offs, but for a tight one on pairs and looser ones on triples. The bases are jun-cc-pV(n+d)Z for H, B to F and Al to Cl, cc-pwCVnZ for the d block, and aug-cc-pwCVnZ less its highest diffuse shell for the heavier p block, with core potentials from Cu on. The d block's outer cores and the heavier p block's d shells are correlated, and other cores are frozen. On 14 small reactions of ours, the local approximation was 0.014 eV (0.6% of their mean size) from canonical CCSD(T) on average, and at most 0.04 eV (3%), and bound every complex a little too weakly. ωB97M-V was repeated in def2-QZVPPD, as a check of the basis. Psi4 repeated ωB97M-V as a second code, with PCMSolver's IEF-PCM on the same spheres, in the median of five tilings. It began from PySCF's orbitals in a small basis, and took from PySCF SMD's surface tensions and any core potentials' integrals.", "charges_and_bond_orders": "Charges, Wiberg's bond orders (both in intrinsic atomic orbitals) and frontier levels are ωB97M-V's in SMD. Atoms are numbered by their lines in that point's own structure, and angles are in degrees.", "free_energies": "A free energy adds to each method's energy the zero-point and thermal terms of a rigid rotor and harmonic oscillator, with Grimme's free-rotor entropy for soft modes, at 1 mol/L. Each state is the lowest arrangement that was found for it, with no symmetry number or entropy of conformers, so values are for one bond. Changes of conformer and of hydrogen bonds, the moves of protons away from an intermediate's centre or within the reactants' and products' complexes, and a metal's uptake of water are all taken to be fast.", "barriers_and_rates": "The barrier is the largest rise in free energy along the path, from the separate reactants, their complex, or any intermediate that is reached before that rise's top. B3LYP-D4, with estimated thermal terms, judges which minima off the path are so reached. But where such a minimum seemed deep enough to raise the barrier, and its way in lay within about 30 kJ/mol of that top, ωB97M-V at 25 °C settles it for all methods. Every method's barrier is along the path that is lowest by ωB97M-V, which needn't be its own lowest. Rates are Eyring's, with no tunnelling or recrossing. The continuum is that of pure water at 25 °C at every temperature, which is a rough stand-in for a hot or concentrated bath, and its own entropy is counted in the energy. Bringing molecules together costs a gas's entropy here, so a barrier from the separate reactants probably grows too fast with temperature, by roughly 15 kJ/mol in 100 K, and these rates give no reliable activation energy."}, "known_errors": "These calculations missed their check against measurements, in every method. On 31 measured rates of molecules in water, ωB97M-V's barriers are 13 kJ/mol (17%) off on average, which is over a hundredfold in rate. It orders 49 of 53 clearly different pairs of molecules' rates rightly, but its differences are about as far off as the measured ones are large. Against 19 etch rates of Si, Ge and their compounds, each taken as one site's barrier, it's 27 kJ/mol (30%) off, and orders only 16 of 21 clear pairs rightly, so it doesn't predict selectivities. Its 22 activation energies are 30 kJ/mol (51%) too low on average. No molecule tested an oxidation, fluoride's attack on Si, or any bond of Si or Ge but Si–O, and nothing tested HfO₂, ZrO₂, a low-k film or any III–V compound but AlN. For Si–O bonds, ωB97M-V's barriers are 13 kJ/mol (19%) too high on average for four methylsiloxanes with H₃O⁺ and OH⁻, but 30 (30%) too low against six etch rates of silica. In our own tests, three new searches in place of the one, with an earlier and less thorough way of following them up, moved 102 barriers by 4 kJ/mol (6%) on average, 13 of them by over 10, and by at most 26. Converging and vibrating the structures again in a triple-zeta basis on every atom moved 21 smaller cases' barriers by 1.2 kJ/mol (1.4%) on average, and by at most 4. The forces leave out the grid's response. Adding it, on a finer grid, moved 34 structures' free energies by 0.3 kJ/mol on average (0.4% of a typical barrier), and by at most 3.", "separate_reactants": {"about": "The zero of every level is the cluster alone at 1 mol/L, and the etchant together with its waters at 13.8 mol/L, which is pure water's 55.3 shared among such clusters, each in the continuum.", "cluster": {"centre": "Si2", "centre's_charge": 1.85, "centre's_neighbours": [{"atoms": "Si2–O7", "group": "O(Si), which leaves", "length_ang": 1.66, "bond_order": 0.65, "charge": -1.03, "hydrogen_bonds_accepted": 0}, {"atoms": "Si2–O1", "group": "O", "length_ang": 1.563, "bond_order": 1.13, "charge": -1.21, "hydrogen_bonds_accepted": 0, "angle_from_the_leaving_atom": 115}, {"atoms": "Si2–O3", "group": "O(Si)", "length_ang": 1.662, "bond_order": 0.65, "charge": -1.03, "hydrogen_bonds_accepted": 0, "angle_from_the_leaving_atom": 105}, {"atoms": "Si2–O5", "group": "O(Si)", "length_ang": 1.666, "bond_order": 0.63, "charge": -1.03, "hydrogen_bonds_accepted": 0, "angle_from_the_leaving_atom": 103}], "highest_filled_eV": -9.798, "lowest_empty_eV": 0.889}, "etchant_with_its_waters": {"molecules": "4 H₂O", "highest_filled_eV": -11.552}}, "mechanism": "associative: the centre takes a new group, and the bond breaks afterwards", "lowest_path_found": [{"point": "the reactants' complex", "molecules": "Si₄H₉O₄⁻ + 4 H₂O", "free_energy_at_25_C_kJ_per_mol": {"ωB97M-V": -19.2, "PBE0-D3(BJ)": -25.7, "r²SCAN-D4": -25.8, "LC-ωPBE-D3(BJ)": -23.4, "ωB97M-V in C-PCM": -26.1}, "energy_without_thermal_terms_by_ωB97M-V_kJ_per_mol": -58.0, "centre": "Si2", "centre's_charge": 1.88, "centre's_neighbours": [{"atoms": "Si2–O7", "group": "O(Si), which leaves", "length_ang": 1.643, "bond_order": 0.69, "charge": -1.02, "hydrogen_bonds_accepted": 0}, {"atoms": "Si2–O1", "group": "O", "length_ang": 1.586, "bond_order": 0.92, "charge": -1.04, "hydrogen_bonds_accepted": 3, "angle_from_the_leaving_atom": 113}, {"atoms": "Si2–O3", "group": "O(Si)", "length_ang": 1.646, "bond_order": 0.69, "charge": -1.02, "hydrogen_bonds_accepted": 0, "angle_from_the_leaving_atom": 106}, {"atoms": "Si2–O5", "group": "O(Si)", "length_ang": 1.643, "bond_order": 0.69, "charge": -1.02, "hydrogen_bonds_accepted": 0, "angle_from_the_leaving_atom": 105}], "imaginary_modes_counted_as_real_per_cm": ["4i"]}, {"point": "saddle 1", "what": "Between the two ends of its descents, Si2–O12 forms and H22 moves from O12 to O1.", "unstable_mode_per_cm": "156i", "that_mode_mostly_changes": ["Si2–O12"], "free_energy_at_25_C_kJ_per_mol": {"ωB97M-V": 49.4, "PBE0-D3(BJ)": 51.9, "r²SCAN-D4": 43.3, "LC-ωPBE-D3(BJ)": 51.3, "ωB97M-V in C-PCM": 40.2}, "energy_without_thermal_terms_by_ωB97M-V_kJ_per_mol": -5.4, "centre": "Si2", "centre's_charge": 1.9, "centre's_neighbours": [{"atoms": "Si2–O7", "group": "O(Si), which leaves", "length_ang": 1.67, "bond_order": 0.64, "charge": -1.03, "hydrogen_bonds_accepted": 0}, {"atoms": "Si2–O1", "group": "OH", "length_ang": 1.643, "bond_order": 0.75, "charge": -0.9, "hydrogen_bonds_accepted": 0, "angle_from_the_leaving_atom": 97}, {"atoms": "Si2–O3", "group": "O(Si)", "length_ang": 1.637, "bond_order": 0.7, "charge": -1.01, "hydrogen_bonds_accepted": 0, "angle_from_the_leaving_atom": 100}, {"atoms": "Si2–O5", "group": "O(Si)", "length_ang": 1.635, "bond_order": 0.71, "charge": -1.01, "hydrogen_bonds_accepted": 0, "angle_from_the_leaving_atom": 100}, {"atoms": "Si2–O12", "group": "OH", "length_ang": 2.429, "bond_order": 0.19, "charge": -0.9, "hydrogen_bonds_accepted": 2, "angle_from_the_leaving_atom": 174}]}, {"point": "intermediate 1", "what": "an adduct", "molecules": "Si₄H₁₁O₅⁻ + 3 H₂O", "free_energy_at_25_C_kJ_per_mol": {"ωB97M-V": 4.7, "PBE0-D3(BJ)": 8.3, "r²SCAN-D4": 1.9, "LC-ωPBE-D3(BJ)": 5.1, "ωB97M-V in C-PCM": -7.1}, "energy_without_thermal_terms_by_ωB97M-V_kJ_per_mol": -61.3, "centre": "Si2", "centre's_charge": 1.84, "centre's_neighbours": [{"atoms": "Si2–O7", "group": "O(Si), which leaves", "length_ang": 1.794, "bond_order": 0.52, "charge": -1.02, "hydrogen_bonds_accepted": 1}, {"atoms": "Si2–O1", "group": "OH", "length_ang": 1.697, "bond_order": 0.66, "charge": -0.87, "hydrogen_bonds_accepted": 1, "angle_from_the_leaving_atom": 90}, {"atoms": "Si2–O3", "group": "O(Si)", "length_ang": 1.68, "bond_order": 0.65, "charge": -1.01, "hydrogen_bonds_accepted": 0, "angle_from_the_leaving_atom": 90}, {"atoms": "Si2–O5", "group": "O(Si)", "length_ang": 1.745, "bond_order": 0.55, "charge": -1.03, "hydrogen_bonds_accepted": 0, "angle_from_the_leaving_atom": 178}, {"atoms": "Si2–O9", "group": "OH", "length_ang": 1.698, "bond_order": 0.66, "charge": -0.88, "hydrogen_bonds_accepted": 1, "angle_from_the_leaving_atom": 89}]}, {"point": "saddle 2", "what": "Between the two ends of its descents, Si2–O7 breaks.", "unstable_mode_per_cm": "163i", "that_mode_mostly_changes": ["Si2–O7"], "free_energy_at_25_C_kJ_per_mol": {"ωB97M-V": 33.4, "PBE0-D3(BJ)": 35.0, "r²SCAN-D4": 26.5, "LC-ωPBE-D3(BJ)": 34.9, "ωB97M-V in C-PCM": 21.8}, "energy_without_thermal_terms_by_ωB97M-V_kJ_per_mol": -24.2, "centre": "Si2", "centre's_charge": 1.88, "centre's_neighbours": [{"atoms": "Si2–O7", "group": "O(Si), which leaves", "length_ang": 2.323, "bond_order": 0.22, "charge": -1.02, "hydrogen_bonds_accepted": 2}, {"atoms": "Si2–O1", "group": "OH", "length_ang": 1.651, "bond_order": 0.74, "charge": -0.9, "hydrogen_bonds_accepted": 0, "angle_from_the_leaving_atom": 80}, {"atoms": "Si2–O3", "group": "O(Si)", "length_ang": 1.645, "bond_order": 0.68, "charge": -1.01, "hydrogen_bonds_accepted": 0, "angle_from_the_leaving_atom": 81}, {"atoms": "Si2–O5", "group": "O(Si)", "length_ang": 1.679, "bond_order": 0.63, "charge": -1.03, "hydrogen_bonds_accepted": 0, "angle_from_the_leaving_atom": 176}, {"atoms": "Si2–O9", "group": "OH", "length_ang": 1.647, "bond_order": 0.74, "charge": -0.9, "hydrogen_bonds_accepted": 1, "angle_from_the_leaving_atom": 84}]}, {"point": "the products' complex", "molecules": "Si₃H₇O₄⁻ + SiH₄O + 3 H₂O", "free_energy_at_25_C_kJ_per_mol": {"ωB97M-V": -6.7, "PBE0-D3(BJ)": -14.6, "r²SCAN-D4": -15.8, "LC-ωPBE-D3(BJ)": -11.5, "ωB97M-V in C-PCM": -17.2}, "energy_without_thermal_terms_by_ωB97M-V_kJ_per_mol": -51.4, "centre": "Si2", "centre's_charge": 1.88, "centre's_neighbours": [{"atoms": "Si2–O7", "group": "OH(Si), which leaves", "length_ang": 3.564, "bond_order": 0, "charge": -0.96, "hydrogen_bonds_accepted": 0}, {"atoms": "Si2–O1", "group": "O", "length_ang": 1.591, "bond_order": 0.91, "charge": -1.03, "hydrogen_bonds_accepted": 3}, {"atoms": "Si2–O3", "group": "O(Si)", "length_ang": 1.644, "bond_order": 0.68, "charge": -1.02, "hydrogen_bonds_accepted": 0}, {"atoms": "Si2–O5", "group": "O(Si)", "length_ang": 1.653, "bond_order": 0.67, "charge": -1.02, "hydrogen_bonds_accepted": 0}, {"atoms": "Si2–O11", "group": "OH", "length_ang": 1.641, "bond_order": 0.76, "charge": -0.94, "hydrogen_bonds_accepted": 0}], "imaginary_modes_counted_as_real_per_cm": ["16i"]}], "barrier": {"at_25_C_kJ_per_mol": {"ωB97M-V": 68.5, "PBE0-D3(BJ)": 77.6, "r²SCAN-D4": 69.1, "LC-ωPBE-D3(BJ)": 74.7, "ωB97M-V in C-PCM": 66.2}, "range_over_the_methods_kJ_per_mol": 11.4, "that_range_as_percent_of_ωB97M-V's_barrier": 17, "by_ωB97M-V_it_runs": "from the reactants' complex to saddle 1", "its_parts_by_ωB97M-V_kJ_per_mol": {"energy_in_a_vacuum": 33.3, "the_continuum": 19.3, "zero_point_energy": 3.4, "thermal_enthalpy": -7.1, "minus_T_times_entropy": 19.7}, "the_same_rise_by_the_structures'_B3LYP-D4_kJ_per_mol": 84.8, "the_same_rise_in_repeats_kJ_per_mol": {"ωB97M-V/def2-QZVPPD": 69.6, "ωB97M-V by Psi4": 68.6}}, "rates": [{"celsius": 25, "barrier_by_ωB97M-V_kJ_per_mol": 68.5, "log10_of_the_rate_per_second_in_pure_water": {"ωB97M-V": 0.8, "PBE0-D3(BJ)": -0.8, "r²SCAN-D4": 0.7, "LC-ωPBE-D3(BJ)": -0.3, "ωB97M-V in C-PCM": 1.2}}, {"celsius": 80, "barrier_by_ωB97M-V_kJ_per_mol": 71.0, "log10_of_the_rate_per_second_in_pure_water": {"ωB97M-V": 2.4, "PBE0-D3(BJ)": 1.0, "r²SCAN-D4": 2.3, "LC-ωPBE-D3(BJ)": 1.4, "ωB97M-V in C-PCM": 2.7}}, {"celsius": 160, "barrier_by_ωB97M-V_kJ_per_mol": 74.4, "log10_of_the_rate_per_second_in_pure_water": {"ωB97M-V": 4.0, "PBE0-D3(BJ)": 2.9, "r²SCAN-D4": 3.9, "LC-ωPBE-D3(BJ)": 3.2, "ωB97M-V in C-PCM": 4.3}}], "net_reaction": {"about": "That bond's reaction with the neutral reagent, between separate molecules in the continuum with no explicit water, each at 1 mol/L but for water, which is pure. Against eight measured equilibria, ωB97M-V's net reactions are 28 kJ/mol (109%) too favourable for the four in which HF replaces a borate's OH, and 6 (47%) off on average for the rest.", "smiles": "O + [O-][Si](O[SiH3])(O[SiH3])O[SiH3] >> O[SiH3] + [O-][Si](O)(O[SiH3])O[SiH3]", "free_energy_at_25_C_kJ_per_mol": {"ωB97M-V": 8.6, "PBE0-D3(BJ)": 9.4, "r²SCAN-D4": 8.2, "LC-ωPBE-D3(BJ)": 11.1, "CCSD(T)": 9.6, "ωB97M-V in C-PCM": 9.8}, "energy_without_thermal_terms_by_ωB97M-V_kJ_per_mol": 23.3}, "starts_in_the_search": 9297, "doubts": ["Some of these results are doubtful; see the notes after them."], "series": ["Si(OSiH₃)₂R–OSiH₃, in which what changes is the group R on the centre", "Si(OSiH₃)₂(O⁻)–OSiH₃ with each etchant"], "structures_ang": {"the separate cluster": ["O -0.951 -1.653 2.028", "Si -0.443 -0.496 1.109", "O -1.613 0.626 0.743", "Si -1.959 1.651 -0.491", "O 0.141 -0.970 -0.378", "Si 0.017 -2.242 -1.405", "O 0.812 0.387 1.742", "Si 2.235 1.017 1.222", "H -2.246 0.897 -1.738", "H -3.155 2.440 -0.113", "H -0.825 2.576 -0.747", "H 0.744 -1.900 -2.650", "H 0.616 -3.464 -0.810", "H -1.405 -2.522 -1.732", "H 2.035 1.867 0.020", "H 3.200 -0.060 0.885", "H 2.796 1.846 2.315"], "the reactants' complex": ["O 0.214 0.281 -0.508", "Si -0.683 -0.962 -0.103", "O -0.945 -1.045 1.520", "Si -0.612 -0.227 2.907", "O -2.168 -0.947 -0.806", "Si -3.242 0.103 -1.476", "O -0.017 -2.402 -0.532", "Si 1.437 -3.053 -0.937", "O 2.630 0.526 0.565", "O 1.751 2.992 1.624", "O -0.581 2.747 0.053", "O 0.929 0.495 -3.073", "H -1.267 -0.947 4.024", "H 0.851 -0.178 3.145", "H -1.139 1.157 2.837", "H -2.625 0.825 -2.615", "H -4.403 -0.683 -1.957", "H -3.698 1.090 -0.466", "H 2.046 -2.307 -2.066", "H 1.208 -4.460 -1.339", "H 2.362 -3.014 0.222", "H 1.725 0.390 0.156", "H 2.687 -0.143 1.264", "H 0.901 3.009 1.129", "H 2.156 2.145 1.332", "H -0.320 1.805 -0.171", "H -1.367 2.658 0.612", "H 1.509 -0.265 -3.225", "H 0.660 0.411 -2.115"], "saddle 1": ["O -1.495 -0.805 -0.408", "Si -0.378 -0.740 0.795", "O -0.199 0.633 1.668", "Si 0.321 2.189 1.614", "O 0.991 -1.621 0.632", "Si 2.554 -1.519 0.141", "O -1.204 -1.675 1.905", "Si -1.540 -1.564 3.503", "O -1.893 0.241 -3.689", "O 0.655 -0.776 -3.178", "O -1.009 2.322 -2.055", "O 0.624 0.604 -0.962", "H 0.228 2.703 3.004", "H -0.542 3.022 0.747", "H 1.732 2.292 1.173", "H 2.688 -1.795 -1.307", "H 3.143 -0.196 0.457", "H 3.302 -2.559 0.890", "H -2.204 -2.825 3.917", "H -0.302 -1.389 4.306", "H -2.452 -0.428 3.790", "H -1.244 -0.332 -1.215", "H -1.039 -0.242 -3.604", "H 0.709 -0.265 -2.299", "H 0.742 -1.709 -2.935", "H -1.731 1.041 -3.139", "H -1.581 2.663 -1.352", "H 1.478 1.031 -0.813", "H -0.354 1.699 -1.585"], "intermediate 1": ["O 0.389 -0.941 1.223", "Si -0.133 -0.326 -0.269", "O -0.920 -1.362 -1.331", "Si -2.504 -1.764 -1.499", "O -1.632 0.149 0.488", "Si -2.488 1.519 0.650", "O 1.442 -0.784 -0.997", "Si 1.786 -1.899 -2.138", "O 0.156 1.287 -0.713", "O 1.550 2.519 1.448", "O 3.444 0.643 0.326", "O 0.469 0.767 3.342", "H -3.048 -2.425 -0.287", "H -3.353 -0.595 -1.836", "H -2.577 -2.728 -2.626", "H -3.764 1.190 1.342", "H -1.781 2.542 1.469", "H -2.835 2.146 -0.655", "H 1.366 -3.273 -1.754", "H 1.189 -1.582 -3.463", "H 3.265 -1.916 -2.308", "H 0.932 1.369 -1.286", "H 2.791 0.106 -0.178", "H 0.975 2.247 0.702", "H 1.189 2.004 2.206", "H 2.893 1.321 0.770", "H 1.273 -1.332 1.165", "H 0.358 0.105 2.613", "H -0.432 1.013 3.600"], "saddle 2": ["O -0.243 -1.452 1.275", "Si -0.747 -0.194 0.333", "O -1.252 -0.548 -1.192", "Si -2.692 -0.840 -1.930", "O -2.226 0.034 1.094", "Si -3.103 1.291 1.663", "O 1.324 -0.630 -0.626", "Si 1.397 -1.576 -1.942", "O -0.130 1.315 0.565", "O 1.718 1.221 2.816", "O 2.107 1.853 -0.960", "O 3.152 -0.655 1.309", "H -2.406 -1.126 -3.355", "H -3.371 -2.010 -1.320", "H -3.586 0.341 -1.836", "H -4.441 0.779 2.047", "H -2.463 1.899 2.859", "H -3.275 2.348 0.634", "H 0.595 -2.827 -1.813", "H 0.955 -0.893 -3.193", "H 2.808 -2.009 -2.187", "H 0.650 1.603 0.039", "H 1.966 0.862 -0.917", "H 2.289 0.571 2.344", "H 0.987 1.365 2.185", "H 2.862 2.027 -0.377", "H 0.630 -1.770 0.999", "H 3.982 -0.311 0.946", "H 2.514 -0.670 0.538"], "the products' complex": ["O -0.975 0.615 0.288", "Si 0.454 0.176 0.834", "O 1.674 1.161 0.338", "Si 2.285 2.081 -0.873", "O 0.814 -1.333 0.264", "Si 2.055 -2.356 -0.061", "O -1.605 -0.288 -2.038", "Si -0.380 -0.923 -2.929", "O -3.124 0.002 1.693", "O -1.575 -0.856 3.760", "O 0.594 0.175 2.470", "O -1.493 3.205 -0.109", "H 3.209 1.275 -1.707", "H 3.033 3.210 -0.270", "H 1.197 2.615 -1.729", "H 2.982 -2.433 1.098", "H 2.813 -1.892 -1.249", "H 1.494 -3.700 -0.329", "H -0.796 -0.884 -4.354", "H -0.088 -2.337 -2.570", "H 0.874 -0.142 -2.767", "H -3.591 -0.695 1.208", "H -2.328 0.230 1.124", "H -1.560 -1.824 3.790", "H -2.235 -0.628 3.054", "H -0.155 -0.228 2.979", "H -1.371 0.062 -1.107", "H -1.279 2.241 0.039", "H -0.924 3.468 -0.847"]}, "notes_on_the_results": {"doubts": ["For saddle 1: Psi4's energy in water changes by 0.03 eV on another tiling of its cavity."]}, "run_times": ["search by a learned potential (OrbMol-v2) plus a model of solvation (29 atoms): 668 s on 32 vCPUs (AMD EPYC).", "convergence of saddles, with the descents to their ends, by B3LYP-D4 in C-PCM water, in PySCF, 2 runs (29 atoms): 709 to 1,350 s each on 16 vCPUs (AMD EPYC, Intel Xeon).", "relaxation of the lowest candidates by B3LYP-D4 in C-PCM water, in PySCF, 3 runs (29 atoms): 363 to 591 s each on 16 vCPUs (AMD EPYC, Intel Xeon).", "vibrations by B3LYP-D4 in C-PCM water, in PySCF, 5 runs (29 atoms): 475 to 845 s each on 32 vCPUs (AMD EPYC, Intel Xeon).", "search by a learned potential (OrbMol-v2) plus a model of solvation, 3 runs (12 to 17 atoms): 128 to 287 s each on 16 vCPUs (AMD EPYC, Intel Xeon).", "relaxation of the lowest candidates by B3LYP-D4 in C-PCM water, in PySCF (17 atoms): 194 s on 8 vCPUs (AMD EPYC).", "vibrations by B3LYP-D4 in C-PCM water, in PySCF, 2 runs (14 to 17 atoms): 123 to 347 s each on 16 vCPUs (AMD EPYC, Intel Xeon).", "relaxation of the lowest candidates by B3LYP-D4 in C-PCM water, in PySCF, 4 runs (3 to 14 atoms): 17 to 180 s each on 4 vCPUs (AMD EPYC).", "vibrations by B3LYP-D4 in C-PCM water, in PySCF, 3 runs (3 to 12 atoms): 7 to 235 s each on 4 vCPUs (AMD EPYC, Intel Xeon).", "search by a learned potential (OrbMol-v2) plus a model of solvation, 2 runs (3 to 6 atoms): 10 to 18 s each on 4 vCPUs (AMD EPYC).", "def2-TZVPD single points in PySCF, in four functionals in SMD water, and in ωB97M-V also in C-PCM and a vacuum, 5 runs (29 atoms): 668 to 812 s each on 8 vCPUs (AMD EPYC).", "ωB97M-V/def2-QZVPPD single point in SMD water, in PySCF, 5 runs (29 atoms): 327 to 451 s each on 16 vCPUs (AMD EPYC, Intel Xeon).", "def2-TZVPD single points in PySCF, in four functionals in SMD water, and in ωB97M-V also in C-PCM and a vacuum, 5 runs (3 to 17 atoms): 18 to 318 s each on 4 vCPUs (AMD EPYC).", "ωB97M-V/def2-QZVPPD single point in SMD water, in PySCF (17 atoms): 163 s on 8 vCPUs (AMD EPYC).", "ωB97M-V/def2-QZVPPD single point in SMD water, in PySCF (12 atoms): 51 s on 4 vCPUs (Intel Xeon)."]}